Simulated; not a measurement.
{"formula": "Ba2AcSbO6", "space_group": "C2/m", "property": "orbital make-up of the electronic states", "method": {"name": "r²SCAN, with Löwdin's projections of the states", "program": "our DFT code", "known_error": "In our tests on 61 crystals, our DFT code and VASP agreed within 0.05 eV on a centre and 1 point on a share nine times in ten, but another choice of orbitals often changes a share by 10 to 60% of itself, and typically moves a centre by 0.1 eV, or by 0.3 for an early metal's d and 0.7 for a metal's p."}, "notes": ["Our DFT code projects the states on free atoms' orbitals, made orthogonal by Löwdin's method, and our own script averages over energy, so counts and shares are approximate.", "A shell's centre is the mean energy of the middle 80% of its filled states, over all its element's atoms, and its marks are the means around their 10% and 90% points. Its count includes its share of the bonds, so a formally empty shell has one too.", "What a shell has below the lowest energy that is counted, as in the 2s bands of N, O and F, is left out, so its count can be short.", "Energies are from the valence-band top, and states are counted down to −12 eV, or −17 for Ba 5p and Sb 5s. A shell may have gaps between its marks, so its centre is a mean and needn't be a level. Weight in a distant band can pull a mark far out, and the centre too.", "The shares of the highest filled and the lowest empty state are means over any states that are degenerate with them. Those within 0.3 eV can differ, since a flatter band nearby can outweigh that state.", "The empty d shell of Ba is projected on for the shares, and not for the counts.", "The d shells of Ba and Ac are wide enough to take in part of the neighbours' states, so their weight in the filled states can be too high.", "The f shell of Ac is empty in the free atom, so its count is mixed in from other states, and its weight in the filled states depends much on the projection.", "These states are calculated without spin–orbit coupling, which would split Ba 5p and Sb 5p.", "The remaining notes are on the crystal's structure and ground state.", "The gap in r²SCAN is typically 20 to 30% too narrow, by our tests.", "With spin–orbit coupling a gap in r²SCAN is usually too narrow, so it needn't be nearer the real one than the gap without."], "caution": "Some of these results are doubtful; see the notes after them.", "structure": {"cell": {"a": 10.637, "b": 6.155, "c": 6.247, "beta": 124.91}, "sites": [["Ba", "4i", 0.2461, 0, 0.7381], ["Ac", "2a", 0, 0, 0], ["Sb", "2d", 0, 0.5, 0.5], ["O", "4i", 0.2772, 0, 0.2037], ["O", "8j", 0.0411, 0.2709, 0.3198]], "relaxed_in": "r²SCAN", "starting_structure": "a calculated one from the Open Quantum Materials Database"}, "values": {"filled_shells": {"Ba 5p": {"electrons_per_atom": 5.9, "centre_eV": -10.84, "lower_mark_eV": -11.1, "upper_mark_eV": -10.4}, "Ac 6d": {"electrons_per_atom": 1.3, "centre_eV": -2.25, "lower_mark_eV": -7.7, "upper_mark_eV": -0.9}, "Ac 5f": {"electrons_per_atom": 0.6, "centre_eV": -1.63, "lower_mark_eV": -7.7, "upper_mark_eV": -0.5}, "Sb 5s": {"electrons_per_atom": 0.7, "centre_eV": -6.74, "lower_mark_eV": -9.4, "upper_mark_eV": -6.4}, "Sb 5p": {"electrons_per_atom": 1.1, "centre_eV": -3.65, "lower_mark_eV": -5.7, "upper_mark_eV": -3.0}, "O 2p": {"electrons_per_atom": 5.1, "centre_eV": -1.47, "lower_mark_eV": -4.2, "upper_mark_eV": -0.3}}, "shares_within_0.3_eV_of_the_valence_band_top_percent": {"O 2p": 92, "Ba 5d": 2, "Ac 5f": 1, "the rest": 4}, "shares_within_0.3_eV_of_the_conduction_band_bottom_percent": {"O 2p": 17, "Sb 5s": 16, "Ba 5d": 2, "Ac 6d": 2, "Ac 5f": 1, "the rest": 61}, "shares_of_the_highest_filled_state_percent": {"O 2p": 92, "Ba 5d": 2, "Ac 5f": 2, "the rest": 4}, "shares_of_the_lowest_empty_state_percent": {"O 2p": 14, "Sb 5s": 13, "the rest": 72}}, "ground_state": {"method": "r²SCAN", "program": "our DFT code", "energy_above_hull_meV_per_atom": 0, "magnetic_order": "none"}, "notes_on_the_results": {"notes": ["The highest energy at which Ba 5p holds most of the states is −10.59 eV, and the next band begins 3.40 eV above that.", "The rest of the states lies in shells that aren't named, such as most elements' outer s, or in no orbital, as between the atoms. At the conduction-band bottom it is so large that the named shells are a poor description. Most metals' empty p shells aren't projected on, so their neighbours' counts and shares take in part of that weight.", "The remaining notes are on the crystal's structure and ground state.", "The crystal's relaxation began in space group P-1 with 10 atoms in the primitive cell, and ended within 0.03 Å of the higher symmetry of space group C2/m."]}, "run_times": {"this_property": ["Our DFT code, r²SCAN single point with density of states, 2 runs (10 atoms, 150 k-points, 1,573-point k-mesh for the density of states): 46 to 77 s each on 16 vCPUs (Intel Xeon).", "Of these, the runs added for the analysis of the shells (methods run: r²SCAN) used 21 vCPU-minutes.", "Of these, the runs added for the analysis of the band edges (methods run: r²SCAN) used 12 vCPU-minutes.", "A calculation may also rest on runs that weren't added for it."]}}